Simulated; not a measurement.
{"material": "amorphous SiO₂/largely crystalline HfO₂ with an oxide layer of 50% Al and 50% Ca", "family": "dipole layers between amorphous silica and largely crystalline hafnia", "design": {"dopant": "Ca", "codopant": "Al", "share": 50}, "added_cations_1e14_per_cm2": {"Al": 3.63, "Ca": 3.63}, "method": "Learned potentials made this structure. NEP89 quenched the two films, and PET-MAD relaxed them, and then, with every mass set to 25 u, melted the middle of the stack at 5000 K, held it at 3200 K for 4.5 ps, cooled it to 1400 K in 9 ps and then to 100 K, and relaxed it. r²SCAN at 500 eV (PAW, Γ point, dipole correction) then relaxed it for up to 12 steps, towards 0.12 eV/Å. Atoms tagged 0 stayed where the potentials put them, and those tagged 2 moved as one body. The undoped stacks' and crystalline oxides' values were calculated beforehand in the DFT code, with the same PAW files. A threshold shift is the vacuum step of a blank, which is the same stack with a layer of HfO₂, less this stack's.", "check_against_measurements": "This method missed its check: for six elements, differences between mean shifts were 0.32 V off, where 0.25 was allowed and predicting no change gives 0.44. That supports a large change's direction, and not its size. The other quantities are unchecked. Measured with Al alone, in other stacks: +40 mV for each 10¹⁴/cm² (Suarez-Segovia et al., IEEE Electron Device Letters), and +0.12 V for 0.56 nm of its oxide (Zheng et al., IEEE Transactions on Electron Devices, 2022). No measured shift was compared for Ca.", "limits": "There is no silicon channel, gate metal or fixed charge, and the layer was put at the interface by hand. The potentials have no explicit long-range electrostatics. PET-MAD's energies favour large dipoles more than r²SCAN's do, so it probably exaggerates differences between layers. The slab's free faces can set its gap. The melt's height is fixed by an assumed volume for each oxide, which the added thickness mostly repeats.", "note": "This is one small glass. Its step scatters from glass to glass by 0.6 to 1.2 V, depending on the layer, so only the mean of many is a prediction. A state's shares are as the DFT code divides it among the atoms, and another division would give other shares.", "zero_of_the_shifts": "The blank only adds HfO₂ to HfO₂, which should shift nothing, yet its vacuum step lies 0.26 ± 0.05 V from that of the stack with no layer, for an unknown cause. So the zero of these shifts is unsure by about that much, and those from the blank were mostly more negative than the measured ones.", "threshold_shift_of_all_cells_V": {"mean": -0.407, "standard_error": 0.08, "cells": 128, "mean_from_the_stack_with_no_layer": -0.143}, "r2SCAN": {"vacuum_step_hafnia_less_silica_eV": -1.517, "slab_gap_eV": 4.04, "highest_filled_state_shares": {"O": 0.95, "Si": 0.03, "Hf": 0.0, "Al": 0.0, "Ca": 0.02}, "lowest_empty_state_shares": {"O": 0.4, "Si": 0.0, "Hf": 0.59, "Al": 0.01, "Ca": 0.0}, "threshold_shift_V": 0.769, "largest_force_left_eV_per_angstrom": 0.434, "dopants": {"Al": {"effective_coordination_number": 4.07, "oxygen_bond_angstrom": 1.79, "share_of_its_oxygens_on_Si": 0.19, "share_of_its_oxygens_on_Hf": 0.81}, "Ca": {"effective_coordination_number": 4.26, "oxygen_bond_angstrom": 2.317, "share_of_its_oxygens_on_Si": 0.65, "share_of_its_oxygens_on_Hf": 0.53}}, "Si_O_Si_bridges": 41, "oxygens_on_one_Si": 14, "O_O_bonds": 0}, "structure_from_the_learned_potentials": {"cell_angstrom": [10.5, 10.5, 28.0], "elements": "O Si Si O Si Si O O O O O O O O Si Si O Si O O Si O Si O O O O O O O O O Si Si Si Si O Si O O O O O O O O O Si Si Si O O Si O Si Si Si O O Si O Si O O O O O O O O Si O O O O Hf O Hf Hf O O Hf O O Hf O O O O O O O O O Hf O O O O Hf Hf O Hf Hf Hf O O Hf O Hf O O Hf Hf Hf O Hf O Hf Hf O Hf O O O O O O O O O O O O Hf O O Hf O O Hf Hf O O O Al O O Al O Ca Ca O O O O Al Ca Ca Al O O", "tags": "001111010100100111101010100001111000001110011111100001000101111000001001212112212111211222221112121212211222212222211212111111122121111222211212111111111111111111", "positions_angstrom": [[3.792, 8.636, 7.488], [7.759, 6.128, 5.755], [8.841, 2.87, 9.054], [2.613, 1.015, 14.096], [0.513, 8.358, 8.871], [1.477, 10.236, 10.808], [2.529, 9.743, 5.559], [4.384, 5.352, 9.731], [0.84, 8.974, 7.362], [9.701, 7.321, 8.881], [9.82, 1.981, 7.89], [0.315, 0.647, 5.87], [0.325, 9.717, 9.748], [5.934, 2.507, 5.464], [5.158, 8.145, 8.229], [4.226, 0.908, 14.14], [10.346, 3.004, 12.825], [3.104, 1.48, 8.852], [2.7, 3.281, 12.012], [5.305, 6.587, 7.847], [9.64, 8.383, 15.731], [7.894, 6.068, 7.366], [2.023, 6.976, 11.192], [7.062, 10.428, 5.419], [7.132, 3.029, 9.157], [6.581, 5.103, 5.307], [7.075, 1.338, 7.617], [5.059, 8.904, 5.181], [7.426, 7.683, 5.346], [5.058, 8.067, 9.84], [1.699, 7.565, 9.656], [4.759, 0.808, 12.612], [6.242, 1.069, 11.979], [0.003, 4.905, 5.894], [1.467, 10.311, 6.643], [2.9, 5.617, 5.688], [6.392, 8.9, 7.486], [5.436, 4.038, 5.772], [1.876, 5.368, 10.628], [3.677, 6.862, 11.712], [7.313, 0.078, 12.551], [0.161, 3.307, 5.74], [8.515, 2.015, 5.568], [6.591, 2.614, 12.557], [2.003, 9.036, 11.711], [0.622, 0.808, 11.737], [3.014, 3.066, 9.303], [10.409, 2.227, 11.397], [6.109, 1.702, 8.86], [7.073, 1.446, 5.998], [10.377, 5.223, 7.493], [4.625, 1.343, 8.196], [3.629, 8.592, 5.852], [8.95, 4.568, 9.361], [6.535, 8.962, 5.847], [9.963, 1.967, 6.27], [4.356, 5.309, 8.112], [8.343, 7.376, 15.735], [9.2, 5.596, 5.172], [2.185, 3.793, 10.575], [2.719, 0.553, 10.126], [4.957, 6.627, 10.675], [8.999, 2.185, 10.547], [1.372, 5.433, 5.22], [4.016, 4.548, 5.101], [2.956, 5.472, 7.313], [5.168, 4.098, 7.387], [2.117, 0.875, 7.717], [0.74, 3.066, 10.299], [3.246, 7.139, 5.28], [9.157, 5.873, 8.345], [4.79, 10.154, 14.987], [4.256, 7.355, 22.899], [2.61, 1.236, 17.094], [0.758, 10.169, 22.854], [5.929, 10.346, 18.784], [7.607, 3.679, 19.141], [0.758, 3.549, 21.364], [4.258, 8.801, 21.377], [4.833, 2.289, 14.861], [6.01, 4.964, 20.883], [1.459, 7.606, 17.707], [7.738, 6.235, 18.907], [4.73, 5.415, 14.568], [4.257, 3.548, 21.366], [7.71, 1.994, 15.288], [4.289, 9.179, 19.343], [6.01, 10.214, 20.893], [0.757, 4.914, 22.839], [7.755, 10.168, 22.854], [7.76, 4.916, 22.839], [2.508, 4.963, 20.883], [0.838, 1.008, 18.951], [0.636, 7.769, 15.826], [2.638, 10.421, 18.77], [7.755, 2.111, 22.895], [0.786, 3.933, 19.164], [7.755, 7.355, 22.898], [4.295, 3.974, 19.184], [6.007, 6.211, 22.469], [7.47, 7.747, 17.554], [4.256, 2.109, 22.897], [0.758, 8.802, 21.38], [0.917, 2.43, 17.381], [7.776, 2.282, 17.372], [2.508, 2.434, 21.082], [9.508, 7.688, 21.088], [7.757, 8.802, 21.378], [9.506, 10.214, 20.898], [9.456, 5.011, 18.767], [6.007, 7.688, 21.086], [2.507, 10.215, 20.895], [9.507, 6.209, 22.47], [9.506, 0.967, 22.478], [2.507, 6.21, 22.469], [5.855, 8.95, 17.098], [1.748, 2.867, 13.772], [0.757, 2.111, 22.894], [9.55, 10.431, 18.748], [6.007, 0.963, 22.476], [0.891, 8.971, 19.142], [3.12, 6.205, 13.848], [7.624, 8.978, 19.214], [2.026, 4.68, 14.43], [2.706, 6.296, 18.331], [6.065, 1.067, 10.339], [9.658, 9.431, 14.535], [9.506, 2.436, 21.084], [4.261, 10.167, 22.851], [0.633, 2.585, 15.437], [4.258, 4.914, 22.84], [7.177, 4.459, 14.637], [1.416, 6.865, 12.705], [4.248, 1.217, 19.051], [6.103, 4.988, 18.727], [9.508, 4.963, 20.882], [6.006, 2.435, 21.083], [7.756, 3.55, 21.365], [2.508, 7.689, 21.087], [5.968, 1.241, 17.263], [4.243, 2.438, 17.436], [2.507, 0.965, 22.477], [7.782, 0.959, 18.966], [0.757, 7.355, 22.898], [6.282, 6.158, 11.361], [4.252, 8.886, 16.077], [2.864, 9.103, 17.195], [9.211, 9.105, 17.194], [6.48, 2.857, 14.33], [3.344, 7.821, 14.954], [7.55, 10.258, 14.621], [7.285, 4.305, 11.236], [10.298, 6.562, 18.089], [9.558, 1.316, 17.264], [6.034, 6.288, 17.074], [2.58, 3.698, 17.401], [5.979, 5.177, 15.693], [1.412, 9.139, 13.898], [9.373, 3.865, 14.869], [2.544, 4.684, 18.923], [9.265, 3.875, 17.136], [5.907, 3.811, 17.006]]}, "structure_after_r2SCAN": {"cell_angstrom": [10.5, 10.5, 28.0], "elements": "O Si Si O Si Si O O O O O O O O Si Si O Si O O Si O Si O O O O O O O O O Si Si Si Si O Si O O O O O O O O O Si Si Si O O Si O Si Si Si O O Si O Si O O O O O O O O Si O O O O Hf O Hf Hf O O Hf O O Hf O O O O O O O O O Hf O O O O Hf Hf O Hf Hf Hf O O Hf O Hf O O Hf Hf Hf O Hf O Hf Hf O Hf O O O O O O O O O O O O Hf O O Hf O O Hf Hf O O O Al O O Al O Ca Ca O O O O Al Ca Ca Al O O", "tags": "001111010100100111101010100001111000001110011111100001000101111000001001212112212111211222221112121212211222212222211212111111122121111222211212111111111111111111", "positions_angstrom": [[3.792, 8.636, 7.488], [7.759, 6.128, 5.755], [8.718, 2.835, 9.003], [2.687, 0.704, 13.598], [0.509, 8.368, 8.871], [1.508, 10.168, 10.854], [2.529, 9.743, 5.559], [4.469, 5.275, 9.717], [0.84, 8.974, 7.362], [9.712, 7.313, 8.896], [9.82, 1.981, 7.89], [0.315, 0.647, 5.87], [0.337, 9.71, 9.786], [5.934, 2.507, 5.464], [5.158, 8.145, 8.229], [4.214, 0.229, 13.772], [10.114, 2.917, 12.655], [3.117, 1.404, 8.859], [2.641, 3.52, 11.991], [5.305, 6.587, 7.847], [9.835, 7.322, 15.305], [7.894, 6.068, 7.366], [2.051, 6.793, 11.022], [7.062, 10.428, 5.419], [6.998, 2.933, 9.295], [6.581, 5.103, 5.307], [7.075, 1.338, 7.617], [5.059, 8.904, 5.181], [7.426, 7.683, 5.346], [5.098, 8.022, 9.841], [1.737, 7.596, 9.6], [4.921, 0.025, 12.334], [6.365, 0.446, 11.695], [0.003, 4.905, 5.894], [1.467, 10.311, 6.643], [2.9, 5.617, 5.688], [6.392, 8.9, 7.486], [5.436, 4.038, 5.772], [1.875, 5.314, 10.249], [3.646, 6.727, 11.586], [7.532, -0.499, 12.151], [0.161, 3.307, 5.74], [8.515, 2.015, 5.568], [6.572, 1.982, 12.304], [1.969, 8.96, 11.757], [0.692, 0.873, 11.724], [3.027, 2.972, 9.326], [10.302, 2.172, 11.244], [6.103, 1.581, 8.859], [7.073, 1.446, 5.998], [10.377, 5.223, 7.493], [4.625, 1.343, 8.196], [3.629, 8.592, 5.852], [8.874, 4.5, 9.28], [6.535, 8.962, 5.847], [9.963, 1.967, 6.27], [4.356, 5.309, 8.112], [8.672, 6.156, 15.337], [9.2, 5.596, 5.172], [2.138, 3.766, 10.46], [2.753, 0.463, 10.134], [4.994, 6.572, 10.661], [8.956, 1.996, 10.389], [1.372, 5.433, 5.22], [4.016, 4.548, 5.101], [2.956, 5.472, 7.313], [5.168, 4.098, 7.387], [2.117, 0.875, 7.717], [0.703, 3.027, 10.236], [3.246, 7.139, 5.28], [9.157, 5.873, 8.345], [4.272, 9.367, 14.617], [4.318, 6.36, 22.421], [2.604, 0.303, 16.619], [0.821, 9.174, 22.376], [5.998, 9.418, 18.318], [7.637, 2.75, 18.678], [0.82, 2.555, 20.886], [4.321, 7.806, 20.899], [4.976, 1.422, 14.633], [6.072, 3.97, 20.405], [1.651, 6.607, 17.33], [7.806, 5.288, 18.339], [4.525, 4.306, 14.13], [4.319, 2.554, 20.889], [7.787, 1.232, 14.942], [4.368, 8.21, 18.859], [6.072, 9.219, 20.415], [0.819, 3.92, 22.362], [7.818, 9.174, 22.376], [7.822, 3.921, 22.362], [2.57, 3.968, 20.406], [0.86, 0.057, 18.51], [0.832, 6.76, 15.481], [2.681, 9.496, 18.31], [7.817, 1.116, 22.417], [0.869, 2.945, 18.706], [7.817, 6.361, 22.42], [4.36, 2.967, 18.723], [6.069, 5.216, 21.992], [7.522, 6.815, 17.024], [4.318, 1.114, 22.42], [0.82, 7.808, 20.902], [0.944, 1.502, 16.952], [7.907, 1.368, 16.972], [2.571, 1.44, 20.604], [9.57, 6.693, 20.61], [7.82, 7.807, 20.9], [9.569, 9.22, 20.42], [9.522, 4.098, 18.349], [6.069, 6.693, 20.609], [2.569, 9.221, 20.417], [9.569, 5.215, 21.992], [9.568, -0.027, 22.001], [2.569, 5.216, 21.992], [5.95, 8.104, 16.55], [1.528, 2.323, 13.476], [0.82, 1.116, 22.416], [9.619, 9.436, 18.266], [6.069, -0.031, 21.998], [0.951, 7.993, 18.686], [2.924, 5.283, 13.525], [7.679, 7.984, 18.704], [1.565, 4.145, 14.359], [2.915, 5.306, 17.937], [6.168, 0.555, 10.086], [9.95, 8.368, 14.112], [9.569, 1.441, 20.606], [4.324, 9.172, 22.373], [0.524, 1.764, 15.034], [4.321, 3.92, 22.362], [7.155, 3.802, 14.23], [1.416, 6.492, 12.493], [4.289, 0.239, 18.531], [6.121, 4.069, 18.253], [9.57, 3.968, 20.404], [6.068, 1.441, 20.605], [7.818, 2.555, 20.887], [2.57, 6.694, 20.609], [6.086, 0.379, 16.885], [4.302, 1.485, 16.91], [2.57, -0.029, 21.999], [7.898, -0.011, 18.543], [0.82, 6.36, 22.42], [6.268, 6.078, 11.43], [4.324, 7.987, 15.676], [2.901, 8.18, 16.762], [9.242, 8.12, 16.66], [6.583, 2.112, 14.062], [3.528, 6.799, 14.664], [8.254, 9.722, 14.106], [7.048, 4.085, 11.564], [10.492, 5.572, 17.704], [9.621, 0.302, 16.76], [5.985, 5.454, 16.616], [2.636, 2.754, 16.916], [5.811, 4.353, 15.249], [1.809, 8.422, 13.877], [9.567, 3.939, 14.708], [2.632, 3.691, 18.462], [9.372, 2.95, 16.751], [5.906, 2.97, 16.53]]}, "run_times": ["melt and quench of 2 cells with the learned potential PET-MAD, 64 runs (162 atoms): 1,917 to 4,628 s each on 4 vCPUs (AMD EPYC, Intel Xeon).", "r²SCAN relaxation, 128 runs (162 atoms): 103 to 1,247 s each on 16 vCPUs (AMD EPYC, Intel Xeon).", "HSE06 single point, 4 runs (162 atoms): 404 to 486 s each on 16 vCPUs (AMD EPYC)."]}